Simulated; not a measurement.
{"title": "HF turning OH into H₂O, on hydroxylated monoclinic HfO₂(001), with 7.6 bridging OH per nm²", "sort": "an anion's removal by an acid", "process": "chemical etching, by neutral molecules or atoms in a vacuum, with no ions, light or solvent", "equation": "*Hf + *OH + HF(g) → *Hf–F + H₂O(g)", "notation": "A star marks an atom that is bound to the rest of the solid, a dot a dangling bond, and (g) one molecule or atom in the gas.", "surface": "hydroxylated monoclinic HfO₂(001), with 7.6 bridging OH per nm².", "molecules": ["HF, hydrogen fluoride"], "series": [{"series": "A molecule parts over two of the surface's atoms (the proton's relay: none; the surface: hydroxylated monoclinic HfO₂(001), with 7.6 bridging OH per nm²; the atoms to which its halves are drawn: Hf and OH)", "what_changes": "the etchant", "here": "HF"}, {"series": "A molecule parts over two of the surface's atoms (the etchant: HF; the surface: hydroxylated monoclinic HfO₂(001), with 7.6 bridging OH per nm²; the atoms to which its halves are drawn: Hf and OH)", "what_changes": "the proton's relay", "here": "none"}, {"series": "A molecule parts over two of the surface's atoms (the etchant: HF; the proton's relay: none; the atoms to which its halves are drawn: a cation and OH)", "what_changes": "the surface and its site", "here": "hydroxylated monoclinic HfO₂(001), with 7.6 bridging OH per nm²; Hf and OH"}], "method": {"slab": "The slab was cut from the bulk crystal, with 4 trilayers, of which the lowest is held. Water was split on it, at places that were sought with the learned potential PET-MAD and ranked in r²SCAN+rVV10. Its back has the same ending, which is held too. For this record DFT relaxed all but the 36 held atoms of the slab's 120 (Hf₃₂H₁₆O₇₂), in a periodic cell of 10.18 by 10.37 Å at 90° (1.06 nm²) that is 25 Å high.", "dft": "Plane-wave PAW DFT, with a cutoff of 570 eV (around which the plane waves fade out), the Γ point alone, Gaussian smearing of 0.01 eV and a dipole correction. Each gas is one molecule in a box, at the same cutoff. Structures were converged on r²SCAN+rVV10's own forces, to 0.03 eV/Å unless a doubt says otherwise, by our optimiser, in which a learned potential only chooses the next point. Each energy is then a single point with a search for lower electronic states, magnetic ones included. The values in HSE06-D3(BJ), rev-vdW-DF2, RPBE and ωB97M-V are such single points on r²SCAN+rVV10's structures, and not those methods' own minima or saddles. RPBE has no dispersion term, so can put a state that dispersion binds, as it does a large adsorbed molecule, far too high.", "search": "Paths were searched with the potential PET-MAD (PET-MAD-S 1.6, learned from r²SCAN without spin), with D3(BJ) added. From 7 choices of reacting atoms it relaxed 157 poses with the bonds half made, tried to climb from 7 of them to saddles, and drove the bonds from 16 other starts, and found 12 paths, repeats included. The choices were of these sorts: over two bonded atoms; over two atoms that aren't bonded. 2 of the lowest paths were then tried in DFT. Each saddle has a negative curvature in DFT, and was followed down on both sides. A lower path, or another reaction altogether, may exist. Any barrier between the gas and the path's start wasn't searched for in DFT. Beside those counts, a second search from 26 new starts, with another learned potential, offered DFT two further paths. The lowest product was also sought by a second search, from new starts.", "zero_point_terms": "They are harmonic, from the vibrations of 12 atoms at and around the reacting bonds, with all the others held.", "warnings": "The optimiser's points go through the program's interface for dynamics, which can warn of a trajectory's energy whenever the search jumps to an unrelated structure. A real change of electronic state at a given structure shows against its single point, and is then listed as a doubt."}, "known_errors": ["This sort of step hasn't been checked against measurements. Where 17 saddles from the same search were set against experiments, mostly for small molecules on silicon and metals, r²SCAN+rVV10's energy from the gas was off by 0.38 eV on average (70% of their mean size), and too low in 16.", "In a random 44 steps with a whole barrier, a harder search from another seed moved that by a mean 0.04 eV (3%), and lowered no highest saddle by over 0.05 eV, but in two it found only a barrier 0.3 or 0.5 eV (5 or 48%) higher. Of eight with a partial or stray path, it lowered one by 1.05 eV (75% of those barriers' mean). Of 11 with no barrier, it gave a saddle in one. ", "Energies are electronic ones, extrapolated to no smearing, with no zero-point, thermal or entropy terms and no spin–orbit coupling. They hold for this slab and coverage, and the slab's size wasn't varied for this case."], "doubts": ["Some of these results are doubtful; see the notes after them."], "reacting_bonds": {"mechanism_searched": "The molecule's F goes to Hf. Its H goes to OH, which leaves as H₂O.", "site_and_mechanism": "over two bonded atoms", "bonds_to_form": ["Hf93–F121", "O103–H122"], "bonds_to_break": ["F121–H122"], "bonds_free_to_break_or_stay": ["O103–Hf93", "O103–Hf98"]}, "outcome": "One saddle was found on the path. The step's largest rise is from the path's end to the products apart. Once what leaves is taken away, F121 moves by 1.6 Å and bonds to Hf98. No path with both motions was calculated, and one may rise higher.", "values": [{"quantity": "barrier", "definition": "The energy of the saddle less that of the adsorbed complex. The path itself starts 0.25 eV above the latter, and no barrier between those two was calculated.", "eV": {"r²SCAN+rVV10": 0.29, "HSE06-D3(BJ)": 0.28, "rev-vdW-DF2": 0.3, "RPBE": 0.31, "ωB97M-V": 0.36}, "agreement": "The slab's 4 methods with dispersion span 0.08 eV, or 28% of r²SCAN+rVV10's value.", "zero_point_term_to_add_eV": {"r²SCAN+rVV10": -0.03}}, {"quantity": "saddle's energy from the gas", "definition": "The energy of the saddle less that of the reactants apart. It's negative where the saddle lies below the gas's level.", "eV": {"r²SCAN+rVV10": -0.5, "HSE06-D3(BJ)": -0.35, "rev-vdW-DF2": -0.38, "RPBE": 0.07, "ωB97M-V": -0.35}, "agreement": "The slab's 4 methods with dispersion agree on the sign, and span 0.15 eV, or 30% of r²SCAN+rVV10's value. RPBE, without dispersion, has the opposite sign to r²SCAN+rVV10.", "zero_point_term_to_add_eV": {"r²SCAN+rVV10": 0.05}}, {"quantity": "reverse barrier", "definition": "The energy of the saddle less that of the path's end.", "eV": {"r²SCAN+rVV10": 0.4, "HSE06-D3(BJ)": 0.43, "rev-vdW-DF2": 0.38, "RPBE": 0.44, "ωB97M-V": 0.4}, "agreement": "The slab's 4 methods with dispersion span 0.05 eV, or 12% of r²SCAN+rVV10's value.", "zero_point_term_to_add_eV": {"r²SCAN+rVV10": -0.07}}, {"quantity": "largest rise", "definition": "Each method's own largest rise from one state to a later one, between the reactants and the products, among the states that it calculated. In r²SCAN+rVV10 it's from the path's end to the products apart. In r²SCAN+rVV10 its surface after the step lies 0.23 eV above the lowest product found, so a better way to the gas may need up to that much less.", "eV": {"r²SCAN+rVV10": 0.67, "HSE06-D3(BJ)": 0.6, "rev-vdW-DF2": 0.56, "RPBE": 0.31, "ωB97M-V": 0.56}, "agreement": "The slab's 4 methods with dispersion span 0.11 eV, or 16% of r²SCAN+rVV10's value.", "zero_point_term_to_add_eV": {"r²SCAN+rVV10": -0.12}}, {"quantity": "adsorption energy", "definition": "The energy of the adsorbed complex less that of the reactants apart. It's negative where the gas binds, before it reacts. Only places near the reacting sites were searched.", "eV": {"r²SCAN+rVV10": -0.79, "HSE06-D3(BJ)": -0.64, "rev-vdW-DF2": -0.68, "RPBE": -0.25, "ωB97M-V": -0.7}, "agreement": "The slab's 4 methods with dispersion agree on the sign, and span 0.15 eV, or 19% of r²SCAN+rVV10's value. RPBE, without dispersion, has the same sign as r²SCAN+rVV10.", "zero_point_term_to_add_eV": {"r²SCAN+rVV10": 0.08}}, {"quantity": "reaction energy", "definition": "The energy of the products apart less that of the reactants apart. It's negative where the step releases energy. The surface after was relaxed from this path's end, and may not be in its lowest form.", "eV": {"r²SCAN+rVV10": -0.24, "HSE06-D3(BJ)": -0.19, "rev-vdW-DF2": -0.2, "RPBE": -0.39, "ωB97M-V": -0.19}, "agreement": "The slab's 4 methods with dispersion agree on the sign, and span 0.05 eV, or 21% of r²SCAN+rVV10's value. RPBE, without dispersion, has the same sign as r²SCAN+rVV10.", "zero_point_term_to_add_eV": {"r²SCAN+rVV10": 0.0}}, {"quantity": "reaction energy to the lowest product found", "definition": "The same equation's energy, to the lowest product of a separate search over sites and conformers, which a learned potential proposed and DFT relaxed. No path to that product was calculated. This case's series take this value. Its route or site: over two bonded atoms. In it Hf93 is bonded to O105, O90, F121, O103, O85, O78 and O82; Hf97 is bonded to O108, O91, O85, F121, O102 and O84; F121 is bonded to Hf97 and Hf93.", "eV": {"r²SCAN+rVV10": -0.46, "HSE06-D3(BJ)": -0.4, "rev-vdW-DF2": -0.43, "RPBE": -0.57, "ωB97M-V": -0.44}, "agreement": "The slab's 4 methods with dispersion agree on the sign, and span 0.06 eV, or 13% of r²SCAN+rVV10's value. RPBE, without dispersion, has the same sign as r²SCAN+rVV10."}, {"quantity": "reaction energy before anything leaves", "definition": "The energy of the path's end less that of the reactants apart.", "eV": {"r²SCAN+rVV10": -0.91, "HSE06-D3(BJ)": -0.79, "rev-vdW-DF2": -0.76, "RPBE": -0.37, "ωB97M-V": -0.75}, "agreement": "The slab's 4 methods with dispersion agree on the sign, and span 0.16 eV, or 18% of r²SCAN+rVV10's value. RPBE, without dispersion, has the same sign as r²SCAN+rVV10.", "zero_point_term_to_add_eV": {"r²SCAN+rVV10": 0.11}}, {"quantity": "desorption energy of what leaves", "definition": "The energy of the products apart less that of the path's end. It includes the surface's relaxation afterwards, and no barrier to it was searched for. In r²SCAN+rVV10 its surface after the step lies 0.23 eV above the lowest product found, so a better way to the gas may need up to that much less.", "eV": {"r²SCAN+rVV10": 0.67, "HSE06-D3(BJ)": 0.6, "rev-vdW-DF2": 0.56, "RPBE": -0.02, "ωB97M-V": 0.56}, "agreement": "The slab's 4 methods with dispersion agree on the sign, and span 0.11 eV, or 16% of r²SCAN+rVV10's value.", "zero_point_term_to_add_eV": {"r²SCAN+rVV10": -0.12}}], "rate_constants": {"about": "log₁₀ of rates in s⁻¹ over one saddle at one site, by harmonic transition-state theory. Each takes its method's energies, and r²SCAN+rVV10's quantum vibrations of the atoms that the zero-point terms cover, with those under 50 cm⁻¹ raised to that. The spread is that of the methods with dispersion. It isn't the whole error, since tunnelling, other paths, anharmonic motion and the other atoms' entropy are left out. None is given where a barrier is too low for the theory, or from a molecule that the method binds by under 3kT. They haven't been checked against measurements, and aren't rates of growth or etching.", "tables": [{"of": "From the gas over the saddle. It's for a free site and an ideal gas at 1 Torr, and holds while adsorbed molecules mostly desorb again. None is given where they would mostly fill the site. The products lie above this saddle, so the whole step can be far slower.", "rates": [{"celsius": 600, "log10_per_second": {"r²SCAN+rVV10": 4.9, "HSE06-D3(BJ)": 4.0, "rev-vdW-DF2": 4.2, "RPBE": 1.6, "ωB97M-V": 4.0}, "spread_in_decades": 0.9}]}, {"of": "From the adsorbed complex over the saddle. The molecule can desorb instead, so this doesn't rank gases by how readily they react. The products lie above this saddle, so the whole step can be far slower.", "rates": [{"celsius": 25, "log10_per_second": {"r²SCAN+rVV10": 8.3, "HSE06-D3(BJ)": 8.4, "rev-vdW-DF2": 8.1, "RPBE": 7.8, "ωB97M-V": 7.1}, "spread_in_decades": 1.3}, {"celsius": 250, "log10_per_second": {"r²SCAN+rVV10": 10.2, "HSE06-D3(BJ)": 10.3, "rev-vdW-DF2": 10.1, "RPBE": 9.9, "ωB97M-V": 9.5}, "spread_in_decades": 0.8}, {"celsius": 600, "log10_per_second": {"r²SCAN+rVV10": 11.2, "HSE06-D3(BJ)": 11.2, "rev-vdW-DF2": 11.1, "RPBE": null, "ωB97M-V": 10.8}, "spread_in_decades": 0.4}]}, {"of": "Backwards from the path's end over the saddle. The molecule can desorb instead, so this doesn't rank gases by how readily they react.", "rates": [{"celsius": 25, "log10_per_second": {"r²SCAN+rVV10": 6.8, "HSE06-D3(BJ)": 6.3, "rev-vdW-DF2": 7.3, "RPBE": null, "ωB97M-V": 6.9}, "spread_in_decades": 1.0}, {"celsius": 250, "log10_per_second": {"r²SCAN+rVV10": 9.3, "HSE06-D3(BJ)": 9.1, "rev-vdW-DF2": 9.6, "RPBE": null, "ωB97M-V": 9.4}, "spread_in_decades": 0.5}, {"celsius": 600, "log10_per_second": {"r²SCAN+rVV10": 10.7, "HSE06-D3(BJ)": 10.5, "rev-vdW-DF2": 10.8, "RPBE": null, "ωB97M-V": 10.7}, "spread_in_decades": 0.3}]}]}, "notes": ["In the potential, 1 of the 12 paths that were found reached the product with no saddle.", "DFT's first path had no barrier, and ended on the surface, before anything left, at -1.01 eV from the reactants apart in r²SCAN+rVV10. It then tried the proposed paths whose products the potential put lower. This record gives the second path. The first's reaction energy, with any further reactions, is +0.20 eV."], "states": {"about": "All of these are r²SCAN+rVV10's, unless a key names another method. An atom's number is its place in the cell, and a bonded neighbour is any atom within about 1.3 times the sum of the covalent radii, which at a saddle can be a mere contact. Energies count from the surface before the step, with any arriving gas far away. An imaginary wavenumber is from DFT's curvature along a direction that the optimiser's model gave, so its size is a lower limit. Stiff vibrations are the harmonic ones above 1300 cm⁻¹, of the atoms around the reacting bonds alone. A slab's gap and edges are those of the whole thin slab at its k-points, surface states and underside included, so they aren't the material's own. Where a molecule has no bound empty level, its LUMO is a state of its box. The dipole is the whole cell's, and is positive where its positive end is on top.", "in_order": [{"state": "the surface before the step", "is": "a minimum", "lengths_Å": {"O103–Hf93": 2.18, "O103–Hf98": 2.15}, "stiff_vibrations_per_cm": [3486, 3849], "bonded_neighbours_Å": {"Hf93": "O105 2.01, O90 2.05, O103 2.18, O113 2.20, O85 2.20, O78 2.21, O82 2.27", "Hf98": "O107 1.96, O92 2.05, O86 2.07, O114 2.13, O103 2.15, O83 2.20", "O103": "H110 0.98, Hf98 2.15, Hf93 2.18"}, "bader_charges_e": {"Hf93": 2.72, "Hf98": 2.69, "O103": -1.33}, "gap_eV": {"r²SCAN+rVV10": 4.83, "HSE06-D3(BJ)": 5.98}, "band_edges_from_the_vacuum_eV": {"r²SCAN+rVV10": {"highest_filled": -7.09, "lowest_empty": -2.26}, "HSE06-D3(BJ)": {"highest_filled": -7.83, "lowest_empty": -1.85}}, "dipole_e_Å": -0.01}, {"state": "the arriving gas", "is": "a molecule of HF", "lengths_Å": {"F121–H122": 0.92}, "stiff_vibrations_per_cm": [4095], "bonded_neighbours_Å": {"F121": "H122 0.92", "H122": "F121 0.92"}, "bader_charges_e": {"F121": -0.72, "H122": 0.72}, "homo_lumo_gap_eV": {"r²SCAN+rVV10": 9.73, "HSE06-D3(BJ)": 10.74}}, {"state": "the adsorbed complex", "is": "a minimum off the path, the lowest that was found with the gas whole, which may lie at another site", "energy_eV": -0.79, "lengths_Å": {"F121–H122": 1.01, "F121–Hf97": 2.42, "H122–O116": 1.51}, "stiff_vibrations_per_cm": [2442, 3147, 3849], "bonded_neighbours_Å": {"Hf97": "O108 1.98, O91 2.06, O85 2.10, O113 2.15, O102 2.17, O84 2.25, F121 2.42", "O116": "H119 0.96, Hf100 2.24, Hf95 2.32", "F121": "H122 1.01, Hf97 2.42", "H122": "F121 1.01"}, "bader_charges_e": {"Hf97": 2.73, "O116": -1.28, "F121": -0.78, "H122": 0.72, "sum over the atoms from the gas": -0.06}, "gap_eV": {"r²SCAN+rVV10": 4.79, "HSE06-D3(BJ)": 5.95}, "dipole_e_Å": 0.02, "other_bonds_since_the_reactants": "Hf97–F121 formed"}, {"state": "the path's start", "is": "a minimum", "energy_eV": -0.55, "lengths_Å": {"Hf93–F121": 3.18, "O103–H122": 1.55, "F121–H122": 0.97, "O103–Hf93": 2.29, "O103–Hf98": 2.18}}, {"state": "the saddle", "is": "a saddle", "energy_eV": -0.5, "lengths_Å": {"Hf93–F121": 2.44, "O103–H122": 1.3, "F121–H122": 1.06, "O103–Hf93": 2.42, "O103–Hf98": 2.14}, "angles_deg": {"H122–F121–Hf93": 75, "O103–Hf93–F121": 56, "F121–H122–O103": 154, "Hf93–O103–H122": 73, "Hf98–O103–H122": 116}, "imaginary_wavenumber_per_cm": 75, "stiff_vibrations_per_cm": [1318, 1857, 2929, 3787], "bonded_neighbours_Å": {"Hf93": "O105 1.99, O90 2.05, O113 2.19, O82 2.24, O85 2.24, O78 2.27, O103 2.42, F121 2.44", "Hf98": "O107 1.95, O92 2.06, O86 2.07, O114 2.12, O103 2.14, O83 2.19", "O103": "H110 1.01, Hf98 2.14, Hf93 2.42", "F121": "H122 1.06, Hf93 2.44", "H122": "F121 1.06"}, "bader_charges_e": {"Hf93": 2.73, "Hf98": 2.68, "O103": -1.34, "F121": -0.78, "H122": 0.69}, "gap_eV": {"r²SCAN+rVV10": 4.84, "HSE06-D3(BJ)": 5.99}, "dipole_e_Å": -0.08}, {"state": "the path's end", "is": "a minimum", "energy_eV": -0.91, "lengths_Å": {"Hf93–F121": 2.06, "O103–H122": 0.99, "F121–H122": 1.58, "O103–Hf93": 3.72, "O103–Hf98": 2.16}, "stiff_vibrations_per_cm": [1681, 2604, 3305, 3776], "bonded_neighbours_Å": {"Hf93": "O105 1.98, O90 2.07, O113 2.14, O82 2.21, O78 2.25, O85 2.28, F121 2.06", "Hf98": "O107 1.92, O92 2.07, O86 2.11, O114 2.12, O103 2.16, O83 2.22", "O103": "H122 0.99, H110 1.02, Hf98 2.16", "F121": "Hf93 2.06", "H122": "O103 0.99"}, "bader_charges_e": {"Hf93": 2.74, "Hf98": 2.67, "O103": -1.3, "F121": -0.79, "H122": 0.66}, "gap_eV": {"r²SCAN+rVV10": 4.86, "HSE06-D3(BJ)": 6.01}, "dipole_e_Å": 0.03}, {"state": "the surface after the step", "is": "a minimum", "lengths_Å": {"Hf93–F121": 2.18}, "stiff_vibrations_per_cm": [3836], "bonded_neighbours_Å": {"Hf93": "O105 1.99, O90 2.06, O113 2.15, O85 2.19, O78 2.21, O82 2.23, F121 2.18", "Hf98": "O107 1.95, O92 2.04, O86 2.07, O114 2.14, O83 2.17, F121 2.12", "F121": "Hf98 2.12, Hf93 2.18"}, "bader_charges_e": {"Hf93": 2.74, "Hf98": 2.7, "F121": -0.8}, "gap_eV": {"r²SCAN+rVV10": 4.66, "HSE06-D3(BJ)": 5.83}, "band_edges_from_the_vacuum_eV": {"r²SCAN+rVV10": {"highest_filled": -6.9, "lowest_empty": -2.23}, "HSE06-D3(BJ)": {"highest_filled": -7.65, "lowest_empty": -1.82}}, "dipole_e_Å": 0.01, "other_bonds_since_the_reactants": "Hf98–F121 formed"}, {"state": "the leaving gas", "is": "a molecule of H₂O", "lengths_Å": {"O103–H122": 0.96}, "stiff_vibrations_per_cm": [1642, 3811, 3913], "bonded_neighbours_Å": {"O103": "H122 0.96, H110 0.96", "H122": "O103 0.96"}, "bader_charges_e": {"O103": -1.14, "H122": 0.57}, "homo_lumo_gap_eV": {"r²SCAN+rVV10": 7.22, "HSE06-D3(BJ)": 7.97}}]}, "structures": {"about": "Positions in Å of the reacting groups and the atoms that hold them, with the vacuum along +z. The minima and saddles are r²SCAN+rVV10's. The slab is periodic in its plane, so two bonded atoms may be printed a cell apart.", "the path's start": "O78 5.94 8.72 13.66; O82 7.79 6.47 14.17; O83 2.70 11.66 14.18; O85 8.26 9.13 14.44; O86 3.17 9.14 14.44; O90 5.01 6.94 15.27; O92 5.00 12.10 15.26; Hf93 6.79 7.90 15.55; Hf98 3.72 10.58 15.80; O103 5.56 9.61 16.44; O105 7.52 6.45 16.71; O107 2.38 11.66 16.73; H110 6.22 10.29 16.73; O113 8.01 9.01 16.99; O114 2.91 9.01 16.97; F121 5.09 7.93 18.23; H122 5.31 8.69 17.66", "the saddle": "O78 5.93 8.74 13.71; O82 7.80 6.47 14.18; O83 2.70 11.67 14.17; O85 8.26 9.11 14.47; O86 3.17 9.14 14.44; O90 5.03 6.89 15.22; O92 4.99 12.13 15.25; Hf93 6.79 7.86 15.62; Hf98 3.71 10.61 15.79; O103 5.57 9.77 16.46; O105 7.61 6.42 16.73; O107 2.37 11.66 16.73; H110 6.26 10.46 16.70; O113 8.02 9.03 17.01; O114 2.96 9.01 16.97; F121 5.53 7.84 17.71; H122 5.48 8.84 17.37", "the path's end": "O78 5.87 8.83 13.86; O82 7.84 6.45 14.16; O83 2.68 11.69 14.19; O85 8.28 9.08 14.47; O86 3.18 9.17 14.50; O90 5.11 6.71 15.08; O92 5.00 12.10 15.23; Hf93 6.81 7.76 15.60; Hf98 3.66 10.67 15.90; O103 5.21 10.59 17.40; O105 7.59 6.34 16.73; O107 2.24 11.66 16.73; H110 6.12 11.01 17.20; O113 7.90 9.05 16.92; O114 2.92 9.04 17.02; F121 5.50 8.14 17.15; H122 5.38 9.64 17.60"}, "notes_on_the_results": {"doubts": ["In the adsorbed complex, from which the barrier counts, the gas is bonded to Hf97 and not to the reacting site. It binds there by 0.79 eV in r²SCAN+rVV10, so much of that value may be its release, and not the reaction's own barrier."]}, "run_times": ["search for the step's paths with the learned potential PET-MAD and D3(BJ) (122 atoms): 890 s on 16 vCPUs (Intel Xeon).", "starts for a second search with the learned potential PET-MAD and D3(BJ) (122 atoms): 369 s on 8 vCPUs (AMD EPYC).", "searches for saddles and their ends with a learned potential, and not DFT (122 atoms): 44 s on one shared H100.", "single points on a second search's paths with the learned potential PET-MAD and D3(BJ) (122 atoms): 138 s on 4 vCPUs (AMD EPYC).", "r²SCAN+rVV10 relaxation, with the learned potential PET-MAD choosing the steps, 20 runs (119 to 122 atoms): 44 to 107 s each on 16 vCPUs (AMD EPYC, AMD EPYC 9755, Intel Xeon, Intel Xeon 6975P-C).", "r²SCAN+rVV10 single point, with a search for lower electronic states, 25 runs (119 to 122 atoms): 81 to 192 s each on 16 vCPUs (AMD EPYC, AMD EPYC 9755, Intel Xeon, Intel Xeon 6975P-C).", "r²SCAN+rVV10 relaxation of a molecule in the DFT code, with the learned potential PET-MAD choosing the steps, 3 runs (2 to 3 atoms): 11 to 28 s each on 8 vCPUs (AMD EPYC).", "r²SCAN+rVV10 single point of a molecule in the DFT code, with a search for lower electronic states, 3 runs (2 to 3 atoms): 17 to 22 s each on 8 vCPUs (AMD EPYC).", "r²SCAN+rVV10 search for saddles and their ends in the DFT code, with the learned potential PET-MAD choosing the steps, 2 runs (122 atoms): 308 to 470 s each on 16 vCPUs (AMD EPYC, Intel Xeon).", "search for the lowest product with the learned potential PET-MAD and D3(BJ) (122 atoms): 405 s on 16 vCPUs (AMD EPYC).", "first guesses at the step's saddles with the learned potential PET-MAD and D3(BJ) (122 atoms): 332 s on 16 vCPUs (AMD EPYC).", "relaxations with a learned potential, and not DFT (119 atoms): 19 s on one shared H100.", "checks of the proposed structures with the learned potential PET-MAD and D3(BJ) (122 atoms): 32 s on 8 vCPUs (Intel Xeon).", "relaxations with the learned potential PET-MAD and D3(BJ) (119 atoms): 48 s on 8 vCPUs (AMD EPYC).", "rev-vdW-DF2 single point, with a search for lower electronic states, 4 runs (119 to 120 atoms): 54 to 76 s each on 16 vCPUs (AMD EPYC, Intel Xeon).", "RPBE single point, with a search for lower electronic states, 4 runs (119 to 120 atoms): 50 to 129 s each on 16 vCPUs (AMD EPYC, Intel Xeon).", "HSE06-D3(BJ) single point, with a search for lower electronic states, 4 runs (119 to 120 atoms): 18 to 24 s each on one H200.", "ωB97M-V single point, with a search for lower electronic states, 3 runs (119 to 120 atoms): 39 to 48 s each on one H200.", "rev-vdW-DF2 single point of a molecule in the DFT code, with a search for lower electronic states, 3 runs (2 to 3 atoms): 9 to 22 s each on 8 vCPUs (AMD EPYC).", "RPBE single point of a molecule in the DFT code, with a search for lower electronic states, 3 runs (2 to 3 atoms): 6 to 11 s each on 8 vCPUs (AMD EPYC).", "HSE06-D3(BJ) single point of a molecule in the DFT code, with a search for lower electronic states, 3 runs (2 to 3 atoms): 12 to 21 s each on 8 vCPUs (AMD EPYC).", "ωB97M-V single point of a molecule in the DFT code, with a search for lower electronic states, 3 runs (2 to 3 atoms): 30 to 55 s each on 8 vCPUs (AMD EPYC).", "rev-vdW-DF2 single points on 3 structures in the DFT code, with a search for lower electronic states (122 atoms): 246 s on 16 vCPUs (AMD EPYC).", "RPBE single points on 3 structures in the DFT code, with a search for lower electronic states (122 atoms): 233 s on 16 vCPUs (AMD EPYC).", "HSE06-D3(BJ) single points on 3 structures in the DFT code, with a search for lower electronic states (122 atoms): 60 s on one H200.", "ωB97M-V single points on 3 structures in the DFT code, with a search for lower electronic states (122 atoms): 122 s on one H200.", "r²SCAN+rVV10 force constants by finite differences in the DFT code, 9 runs (119 to 122 atoms): 641 to 927 s each on 16 vCPUs (AMD EPYC, Intel Xeon).", "r²SCAN+rVV10 force constants by finite differences in the DFT code, 3 runs (2 to 3 atoms): 25 to 68 s each on 8 vCPUs (AMD EPYC).", "ωB97M-V single point, with a search for lower electronic states (119 atoms): 49 s on one H100.", "rev-vdW-DF2 single points on 4 structures in the DFT code, with a search for lower electronic states (122 atoms): 224 s on 16 vCPUs (AMD EPYC).", "RPBE single points on 4 structures in the DFT code, with a search for lower electronic states (122 atoms): 213 s on 16 vCPUs (AMD EPYC).", "HSE06-D3(BJ) single points on 4 structures in the DFT code, with a search for lower electronic states (122 atoms): 75 s on one H200.", "ωB97M-V single points on 4 structures in the DFT code, with a search for lower electronic states (122 atoms): 200 s on one H100."]}